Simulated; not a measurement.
{"formula": "CaPu2Cl8", "space_group": "C2/m", "property": "band gap", "method": {"name": "HSE06, without phonons or spin–orbit coupling", "program": "dft", "known_error": "We have no test on such magnets, and in our tests on four magnetic dioxides of actinides HSE06 missed the measured gap by 0.3 eV on average."}, "notes": ["Whether the gap is direct is judged in the zone of the magnetic cell, which is twice as large as the crystal's primitive cell and folds its bands.", "Spin–orbit coupling, which is left out, splits a partly filled f shell, and may change this gap markedly.", "The remaining notes are on the crystal's structure and ground state.", "A partly filled 5f shell has several states in r²SCAN, and a calculation can end in one that is up to 0.1 eV per atom above the lowest, with another gap and another ranking of the magnetic orders.", "r²SCAN puts the filled 5f levels of plutonium too high and the empty ones too low, so the real gap may be much wider than r²SCAN's, as it was by 1.5 to 2 eV in our tests of three dioxides.", "r²SCAN+rVV10 can choose the wrong magnetic order, or give one to a crystal that really has none."], "caution": "The crystal's structure or ground state is in some doubt; see the notes after the results.", "values": {"band_gap_eV": 3.45, "gap_type": "direct", "least_direct_gap_eV": 3.45, "band_gap_with_spin_orbit_eV": null}, "structure": {"cell": {"a": 20.026, "b": 4.015, "c": 7.156, "beta": 90.7}, "sites": [["Ca", "2a", 0, 0, 0], ["Pu", "4i", 0.3409, 0, 0.6698], ["Cl", "4i", 0.1093, 0, 0.5464], ["Cl", "4i", 0.1375, 0, 0.0456], ["Cl", "4i", 0.263, 0, 0.3148], ["Cl", "4i", 0.4828, 0, 0.7514]], "relaxed_in": "r²SCAN+rVV10", "starting_structure": "a calculated one from the Alexandria database"}, "ground_state": {"method": "r²SCAN+rVV10", "program": "dft", "energy_above_hull_meV_per_atom": 46, "band_gap_eV": 0.87, "band_gap_with_spin_orbit_eV": 0.78, "magnetic_order": "antiferromagnetic"}, "notes_on_the_results": {"notes": ["HSE06 with spin–orbit coupling isn't set up here for magnets. The change that the coupling makes in r²SCAN+rVV10 would leave a gap of 3.36 eV, but what it does to this partly filled shell there needn't hold in HSE06.", "The remaining notes are on the crystal's structure and ground state.", "The ground state's moments on plutonium are the spins alone, without the orbital moments that spin–orbit coupling brings. The real moments on plutonium, and their order, may be quite different, or they may vanish."]}, "run_times": {"this_property": ["HSE06 single point with band energies, 2 runs (22 atoms, 18 k-points, bands at 6 k-points, spin-polarised): 26 to 35 min each on 32 vCPUs (Intel Xeon).", "PBEsol+U single point, 2 runs (22 atoms, 8 k-points, spin-polarised): 47 s to 2.4 min each on 4 vCPUs (Intel Xeon).", "PBEsol+U search for the lowest filling of the orbitals (22 atoms, 8 k-points, spin-polarised, light settings): 3.5 min on 4 vCPUs (Intel Xeon).", "Together these used 33 vCPU-hours."]}}